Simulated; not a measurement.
{"formula": "YCr2SiC", "space_group": "Cmcm", "property": "electric field gradients and quadrupole couplings", "method": {"name": "r²SCAN", "program": "dft", "known_error": "In our tests on 74 crystals, none a known magnet or with a U, 83 quadrupole couplings lay typically 10% from the measured ones, but small ones can be far off, and in four salts with nearly degenerate d orbitals Fe's Mössbauer splittings were mostly 1.6 to 3 times too large."}, "notes": ["The gradients are for atoms at rest. Vzz is the tensor's principal value of largest size. A coupling is the size of eQVzz/h, for the isotope's tabulated quadrupole moment Q (Stone, IAEA, INDC(NDS)-0833, 2021).", "The gradients are those of the magnetic state, whose order, uneven filling of the orbitals or slight distortion can give a site a gradient or an asymmetry that the structure's symmetry forbids. Where it makes a site's atoms differ, the largest is given. An NQR line leaves out the hyperfine field of that order, which would split it.", "The remaining notes are on the crystal's structure and ground state.", "r²SCAN puts the magnetic metals Cr, Fe and Co too low in energy beside many of their compounds, so one that has been made can seem unstable, most of all where that element is among its competing phases.", "r²SCAN can give a metal moments that are too large, or that the real one lacks, and can choose the wrong order."], "caution": "Some of these results are doubtful; see the notes after them.", "structure": {"cell": {"a": 3.842, "b": 10.769, "c": 7.176}, "sites": [["Y", "4c", 0, 0.4602, 0.25], ["Cr", "8f", 0, 0.1687, 0.0642], ["Si", "4c", 0, 0.7369, 0.25], ["C", "4a", 0, 0, 0]], "relaxed_in": "r²SCAN", "starting_structure": "a calculated one, made by putting other elements into a structure from the Materials Project or the Crystallography Open Database and relaxing it with the learned potential PET-OMat"}, "values": {"sites": {"Y": {"Vzz_1e21_V_per_m2": -2.3, "asymmetry": 0.46}, "Cr": {"Vzz_1e21_V_per_m2": 2.55, "asymmetry": 0.75, "Vzz_axis": "along a", "isotope": "53Cr", "quadrupole_coupling_size_MHz": 9.26, "highest_NQR_line_MHz": 5.04}, "Si": {"Vzz_1e21_V_per_m2": 1.56, "asymmetry": 0.24}, "C": {"Vzz_1e21_V_per_m2": -3.27, "asymmetry": 0.36}}}, "ground_state": {"method": "r²SCAN", "program": "dft", "energy_above_hull_meV_per_atom": 1, "magnetic_order": "antiferromagnetic"}, "notes_on_the_results": {"notes": ["By Löwdin's projections, Cr's d orbitals hold 5.06 electrons, and dxy + dx²−y² − (dxz + dyz)/2 − dz² is −0.02, with z along the axis of Vzz. These counts move charge from anions to cations, so they compare only between sites with like neighbours, and to about 0.03 electron. A positive imbalance makes Vzz more positive, but uneven p orbitals, which aren't counted, often outweigh it.", "At Y, Si and C, a coarser mesh of k-points may change the gradient by up to a quarter, or by 0.04 × 10²¹ V/m² where it is small."]}, "run_times": {"this_property": ["r²SCAN single point with electric field gradients, 2 runs (20 atoms, spin-polarised): 25 s (300 k-points) and 52 s (672 k-points) on 16 vCPUs (AMD EPYC).", "r²SCAN single point (20 atoms, 300 k-points, spin-polarised): 36 s on 16 vCPUs (AMD EPYC).", "Together these used 30 vCPU-minutes."]}}